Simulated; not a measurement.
{"title": "Ga(CH₃)₃(g) → Ga(CH₃)₂* + CH₃*, at neighbouring atoms of two dimers in one row (bare Si and bare Si) on otherwise H-covered Si(001)-2×1", "sort": "dissociative adsorption", "process": "epitaxy on Si from the vapour, or its doping, pretreatment or contamination", "equation": "Ga(CH₃)₃(g) → Ga(CH₃)₂* + CH₃*", "surface": "H-covered Si(001)-2×1: rows of dimers, eight to a cell. Each dangling bond bears H, except at the reacting site. The site is neighbouring atoms of two dimers in one row (Si and Si), which are bare. What it costs to uncover a site isn't counted. In the equation, * marks a group on the surface.", "molecules": ["trimethylgallium"], "series": [{"series": "dissociative adsorption, as the site changes (reaction: Ga(CH₃)₃(g) → Ga(CH₃)₂* + CH₃*; crystal: Si; face: (001)-2×1; cover of the other sites: H)", "what_changes": "the site", "here": "at neighbouring atoms of two dimers in one row (bare Si and bare Si)"}, {"series": "dissociative adsorption, as the reaction changes (crystal: Si; face: (001)-2×1; cover of the other sites: H; at neighbouring atoms of two dimers in one row (bare Si and bare Si))", "what_changes": "the reaction", "here": "Ga(CH₃)₃(g) → Ga(CH₃)₂* + CH₃*"}, {"series": "dissociative adsorption, as the site's atoms change (reaction: Ga(CH₃)₃(g) → Ga(CH₃)₂* + CH₃*; crystal: Si; face: (001)-2×1; cover of the other sites: H; site: neighbouring atoms of two dimers in one row)", "what_changes": "the site's atoms", "here": "at neighbouring atoms of two dimers in one row (bare Si and bare Si)"}], "method": {"slab": "The slab has 7 atomic layers, and was built at the bulk's r²SCAN+rVV10 lattice constants. Its lowest two layers are held, as is the underside's ending of H. The top's reconstruction and cover were chosen, and weren't tested against others. For this record DFT relaxed all but the 64 held atoms of the slab's 158 (Si₁₁₂H₄₆), in a periodic cell of 15.37 by 15.37 Å at 90° (2.36 nm²) that is 27.5 Å high.", "dft": "Plane-wave PAW DFT in our DFT code, with a cutoff of 510 eV (around which the plane waves fade out), the single k-point (0.25, 0.25), Gaussian smearing of 0.02 eV and a dipole correction. Each gas is one molecule in a box, at the same cutoff. Structures were converged on r²SCAN+rVV10's own forces, to 0.03 eV/Å unless a doubt says otherwise, by our optimiser, in which a learned potential only chooses the next point. Each energy is then a single point with a search for lower electronic states, magnetic ones included. The values in HSE06-D3(BJ), rev-vdW-DF2 and RPBE are such single points on r²SCAN+rVV10's structures, and not those methods' own minima or saddles. RPBE has no dispersion term, so can put a state that dispersion binds, as it does a large adsorbed molecule, far too high.", "search": "Paths were searched with the potential PET-MAD (PET-MAD-S 1.6, learned from r²SCAN without spin), with D3(BJ) added. From 2 choices of reacting atoms it relaxed 100 poses with the bonds half made, tried to climb from 6 of them to saddles, and drove the bonds from 10 other starts, and found 9 paths, repeats included. 2 of the lowest paths were then tried in DFT. The record gives one that runs downhill from the gas if there is one, and otherwise the lowest, preferring those without side reactions. A lower path, or another reaction altogether, may exist. Any barrier between the gas and the path's start wasn't searched for in DFT."}, "known_errors": ["This sort of step missed our check against measurements. Against 3 measured activation energies of hydrides' and HCl's sticking on Si(001) and Ge(001), with zero-point terms added and the lowest of our mechanisms for each, r²SCAN+rVV10 was off by 0.33 eV on average (98% of their mean size), and too low in each. On the same structures the error was 0.26 eV (77%) in HSE06-D3(BJ), 0.21 eV (62%) in rev-vdW-DF2, 0.19 eV (57%) in RPBE. An apparent activation energy of sticking is only a rough measure of the saddle's energy from the gas.", "In 94 random steps of this kind, a second search with two to four times the tries found a path more than 0.1 eV lower, or one with no barrier, in 6, where barriers averaged 1.0 eV. Six slower ones hadn't ended, and neither search can find a mechanism that wasn't among its routes.", "On our structures, mostly of non-metals, VASP's single points repeated 133 of r²SCAN+rVV10's barriers to 0.008 eV on average (1% of their mean size), and 159 reaction energies to 0.012 eV (1%). A finer k-mesh moved such values by under 0.01 eV on average (under 1%), and by 0.17 eV at most.", "Energies are electronic ones, extrapolated to no smearing, with no zero-point, thermal or entropy terms and no spin–orbit coupling. They hold for this slab and coverage, and the slab's size wasn't varied for this case."], "reacting_bonds": {"site_and_mechanism": "Ga(CH₃)₂ goes to a surface Si atom and CH₃ to the other", "bonds_to_form": ["Ga159–Si15", "C160–Si11"], "bonds_to_break": ["Ga159–C160"]}, "outcome": "No barrier was found along this path. DFT followed it downhill to the reacted state. It starts 0.18 eV below the reactants apart, with the gas's nearest atom 3.3 Å from one of the surface's. The gas can also stay whole, as the adsorbed complex, and the barrier from that is unknown.", "values": [{"quantity": "barrier from the path's start to its end", "definition": "No saddle was found, in r²SCAN+rVV10. The other methods didn't test that.", "eV": {"r²SCAN+rVV10": 0.0}}, {"quantity": "adsorption energy", "definition": "The energy of the adsorbed complex less that of the reactants apart. It's negative where the gas binds, before it reacts. Only places near the reacting sites were searched.", "eV": {"r²SCAN+rVV10": -0.73, "HSE06-D3(BJ)": -0.82, "rev-vdW-DF2": -0.88, "RPBE": 0.0}, "agreement": "The slab's 3 methods with dispersion agree on the sign, and span 0.15 eV, or 21% of r²SCAN+rVV10's value."}, {"quantity": "reaction energy", "definition": "The energy of the path's end less that of the reactants apart. It's negative where the step releases energy. The product is the minimum in which this path ends, and may not be the lowest.", "eV": {"r²SCAN+rVV10": -3.0, "HSE06-D3(BJ)": -3.16, "rev-vdW-DF2": -2.98, "RPBE": -2.26}, "agreement": "The slab's 3 methods with dispersion agree on the sign, and span 0.18 eV, or 6% of r²SCAN+rVV10's value. RPBE, without dispersion, has the same sign as r²SCAN+rVV10."}], "states": {"about": "All of these are r²SCAN+rVV10's, unless a key names another method. An atom's number is its place in the cell, and a bonded neighbour is any atom within about 1.3 times the sum of the covalent radii, which at a saddle can be a mere contact. Energies count from the surface before the step, with any arriving gas far away. Stiff vibrations are the harmonic ones above 1300 cm⁻¹, of the atoms around the reacting bonds alone. Bader's charges are left out where their basins were doubtful, and on a slab with covalent bonds between like atoms, where their signs can mislead. Löwdin's are on another scale, and are too positive by the electrons that their orbitals miss, as their mean shows. Atoms' moments are Hirshfeld's. A slab's gap and edges are those of the whole thin slab at its k-points, surface states and underside included, so they aren't the material's own. Those points omit Γ, so they can overstate even the slab's gap, and serve only to compare states. Where a molecule has no bound empty level, its LUMO is a state of its box. The dipole is the whole cell's, and is positive where its positive end is on top.", "in_order": [{"state": "the surface before the step", "is": "a minimum", "bonded_neighbours_Å": {"Si11": "Si27 2.34, Si23 2.34, Si12 2.40", "Si15": "Si31 2.34, Si27 2.34, Si16 2.40"}, "loewdin_charges_e": {"Si11": 0.03, "Si15": 0.02, "mean of all atoms": 0.04}, "moments_muB": {"cell": 0.0, "Si15": -0.57, "Si11": 0.57}, "gap_eV": {"r²SCAN+rVV10": 1.24, "HSE06-D3(BJ)": 1.55}, "band_edges_from_the_vacuum_eV": {"r²SCAN+rVV10": {"highest_filled": -5.13, "lowest_empty": -3.89}, "HSE06-D3(BJ)": {"highest_filled": -5.3, "lowest_empty": -3.74}}, "dipole_e_Å": 0.19}, {"state": "the arriving gas", "is": "a molecule of GaC₃H₉", "lengths_Å": {"Ga159–C160": 1.96}, "stiff_vibrations_per_cm": [1447, 1454, 3019, 3089, 3118], "bonded_neighbours_Å": {"Ga159": "C164 1.96, C160 1.96, C168 1.96", "C160": "H162 1.09, H163 1.09, H161 1.09, Ga159 1.96"}, "loewdin_charges_e": {"Ga159": 0.96, "C160": -0.8, "mean of all atoms": 0.03}, "homo_lumo_gap_eV": {"r²SCAN+rVV10": 5.45, "HSE06-D3(BJ)": 6.18}}, {"state": "the adsorbed complex", "is": "a minimum off the path, the lowest that was found with the gas whole, which may lie at another site", "energy_eV": -0.73, "lengths_Å": {"Ga159–C160": 1.99, "Ga159–Si15": 2.55, "H166–Si11": 2.87}, "stiff_vibrations_per_cm": [1450, 1454, 3007, 3083, 3096], "bonded_neighbours_Å": {"Si11": "Si27 2.29, Si23 2.32, Si12 2.39", "Si15": "Si27 2.36, Si31 2.37, Si16 2.42, Ga159 2.55", "Ga159": "C160 1.99, C164 2.00, C168 2.00, Si15 2.55", "C160": "H163 1.09, H162 1.09, H161 1.09, Ga159 1.99", "H166": "C164 1.10"}, "loewdin_charges_e": {"Si11": 0.22, "Si15": -0.02, "Ga159": 0.63, "C160": -0.77, "H166": 0.16, "mean of all atoms": 0.04}, "gap_eV": {"r²SCAN+rVV10": 0.8, "HSE06-D3(BJ)": 1.15}, "dipole_e_Å": -0.24}, {"state": "the path's start", "is": "no minimum, but the point from which DFT's free relaxation began, as the potential's search placed it", "energy_eV": -0.18, "lengths_Å": {"Ga159–Si15": 4.72, "C160–Si11": 4.12, "Ga159–C160": 1.96}}, {"state": "the path's end", "is": "a minimum", "energy_eV": -3.0, "lengths_Å": {"Ga159–Si15": 2.4, "C160–Si11": 1.89, "Ga159–C160": 4.12}, "stiff_vibrations_per_cm": [1446, 1449, 3018, 3099, 3112], "bonded_neighbours_Å": {"Si11": "C160 1.89, Si23 2.36, Si27 2.36, Si12 2.41", "Si15": "Si31 2.36, Si27 2.37, Si16 2.41, Ga159 2.40", "Ga159": "C164 1.96, C168 1.96, Si15 2.40", "C160": "H163 1.09, H161 1.09, H162 1.09, Si11 1.89"}, "loewdin_charges_e": {"Si11": 0.36, "Si15": -0.07, "Ga159": 0.68, "C160": -0.72, "mean of all atoms": 0.04}, "gap_eV": {"r²SCAN+rVV10": 1.97, "HSE06-D3(BJ)": 2.42}, "dipole_e_Å": 0.47}]}, "structures": {"about": "Positions in Å of the reacting groups and the atoms that hold them, with the vacuum along +z. The slab is periodic in its plane, so two bonded atoms may be printed a cell apart. The minima and saddles are r²SCAN+rVV10's.", "the path's start": "Si11 8.43 7.67 14.91; Si12 10.83 7.68 14.99; Si15 8.42 11.54 14.95; Si16 10.82 11.53 14.99; Si23 7.79 5.75 13.76; Si27 7.76 9.61 13.80; Si31 7.79 13.46 13.76; Ga159 7.59 10.49 19.49; C160 7.01 8.84 18.60; H161 6.56 8.19 19.35; H162 6.25 9.03 17.83; H163 7.84 8.30 18.14; C164 6.29 11.92 19.85; H165 5.83 11.73 20.82; H166 6.76 12.90 19.91; H167 5.49 11.95 19.11; C168 9.41 10.65 20.19; H169 9.78 11.67 20.15; H170 9.40 10.35 21.24; H171 10.12 10.00 19.67", "the path's end": "Si11 8.38 7.69 15.02; Si12 10.79 7.69 14.99; Si15 8.38 11.54 15.03; Si16 10.80 11.53 14.98; Si23 7.80 5.78 13.76; Si27 7.80 9.61 13.78; Si31 7.80 13.44 13.75; Ga159 7.56 11.75 17.28; C160 7.67 7.67 16.76; H161 7.98 6.77 17.30; H162 6.58 7.68 16.73; H163 8.01 8.53 17.33; C164 6.06 12.97 17.63; H165 5.29 12.46 18.22; H166 6.43 13.81 18.23; H167 5.61 13.36 16.72; C168 8.45 10.86 18.78; H169 8.77 11.62 19.50; H170 7.74 10.20 19.30; H171 9.32 10.27 18.49"}, "run_times": ["relaxations with the learned potential PET-MAD and D3(BJ) (158 atoms): 51 s on 8 vCPUs (AMD EPYC).", "r²SCAN+rVV10 relaxation in our DFT code, with the learned potential PET-MAD choosing the steps, 7 runs (158 to 171 atoms): 43 to 1,376 s each on 16 vCPUs (AMD EPYC, Intel Xeon).", "r²SCAN+rVV10 single point in our DFT code, with a search for lower electronic states, 9 runs (158 to 171 atoms): 164 to 1,079 s each on 16 vCPUs (AMD EPYC, Intel Xeon).", "search for the step's paths with the learned potential PET-MAD and D3(BJ) (171 atoms): 1,918 s on 16 vCPUs (Intel Xeon).", "r²SCAN+rVV10 relaxation of a molecule in our DFT code, with the learned potential PET-MAD choosing the steps (13 atoms): 19 s on 8 vCPUs (AMD EPYC).", "r²SCAN+rVV10 single point of a molecule in our DFT code, with a search for lower electronic states (13 atoms): 30 s on 8 vCPUs (AMD EPYC).", "r²SCAN+rVV10 search for saddles and their ends in our DFT code, with the learned potential PET-MAD choosing the steps (171 atoms): 11,421 s on 16 vCPUs (Intel Xeon).", "rev-vdW-DF2 single point of a molecule in our DFT code, with a search for lower electronic states (13 atoms): 15 s on 8 vCPUs (AMD EPYC).", "RPBE single point of a molecule in our DFT code, with a search for lower electronic states (13 atoms): 14 s on 8 vCPUs (AMD EPYC).", "HSE06-D3(BJ) single point of a molecule in our DFT code, with a search for lower electronic states (13 atoms): 25 s on 8 vCPUs (AMD EPYC).", "rev-vdW-DF2 single point in our DFT code, with a search for lower electronic states (158 atoms): 150 s on 16 vCPUs (AMD EPYC).", "RPBE single point in our DFT code, with a search for lower electronic states (158 atoms): 111 s on 16 vCPUs (AMD EPYC).", "HSE06-D3(BJ) single point in our DFT code, with a search for lower electronic states (158 atoms): 21 s on one H200.", "rev-vdW-DF2 single points on 2 structures in our DFT code, with a search for lower electronic states (171 atoms): 355 s on 16 vCPUs (AMD EPYC 9755).", "RPBE single points on 2 structures in our DFT code, with a search for lower electronic states (171 atoms): 159 s on 16 vCPUs (AMD EPYC).", "HSE06-D3(BJ) single points on 2 structures in our DFT code, with a search for lower electronic states (171 atoms): 50 s on one H100.", "r²SCAN+rVV10 force constants by finite differences in our DFT code, 3 runs (158 to 171 atoms): 1,730 to 2,403 s each on 16 vCPUs (AMD EPYC, AMD EPYC 9755, Intel Xeon 6975P-C).", "r²SCAN+rVV10 force constants by finite differences in our DFT code (13 atoms): 222 s on 8 vCPUs (AMD EPYC)."]}